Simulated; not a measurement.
{"formula": "Ti2Ir3In", "space_group": "P4/mmm", "property": "plasma frequency and Fermi velocity", "method": {"name": "r²SCAN", "program": "The DFT code and BoltzTraP2 26.3.1", "known_error": "In our tests on 28 metals, its plasma frequencies missed the measured ones by 13% in the median and were mostly too high, most of all in the magnets Fe and FeSn, at 1.7 and 2.6 times the measured."}, "notes": ["BoltzTraP2 interpolated the bands from 510 irreducible k-points. The sums over the Fermi surface are at 300 K, without spin–orbit coupling. The plasma frequency is Drude's, unscreened. All electrons are taken to have one mean free path λ, which isn't calculated. Correlations that make electrons heavier are left out."], "structure": {"cell": {"a": 2.967, "c": 10.614}, "sites": [["Ti", "2g", 0, 0, 0.1631], ["Ir", "1c", 0.5, 0.5, 0], ["Ir", "2h", 0.5, 0.5, 0.3118], ["In", "1b", 0, 0, 0.5]], "relaxed_in": "r²SCAN", "starting_structure": "a calculated one from the Alexandria database"}, "values": {"plasma_frequency_eV": 4.16, "rms_fermi_velocity_1e5_m_per_s": 4.4, "resistivity_times_mean_free_path_1e-16_ohm_m2": 14.4, "lowest_plasma_frequency_eV": 4.01, "highest_plasma_frequency_eV": 4.43, "resistivity_times_mean_free_path_along_best_axis_1e-16_ohm_m2": 13.3, "resistivity_times_mean_free_path_along_worst_axis_1e-16_ohm_m2": 15.1}, "ground_state": {"method": "r²SCAN", "program": "dft", "energy_above_hull_meV_per_atom": 46, "magnetic_order": "none"}, "notes_on_the_results": {"notes": ["The plasma frequency is 4.01 eV in the ab plane and 4.43 along c, with a root mean square of 4.16. On their own k-mesh, these sums have 0.53 states per eV and atom at the Fermi level.", "The resistivity times λ is 15.1 × 10⁻¹⁶ Ω m² in the ab plane and 13.3 along c, with a harmonic mean of 14.4."]}, "run_times": {"this_property": ["r²SCAN single point with band energies, 4 runs (6 atoms, 484 k-points): from 11 s (bands at 84 k-points) to 19 s (bands at 320 k-points) on 4 vCPUs (AMD EPYC), summing to 65 s.", "r²SCAN single point with band energies (6 atoms, 484 k-points, bands at 510 k-points): 8 s on 16 vCPUs (AMD EPYC).", "BoltzTraP2, band interpolation and Boltzmann transport, 3 runs (6 atoms, 8 bands): from 11 s (510 irreducible k-points) to 13 s (84 irreducible k-points) on 4 vCPUs (AMD EPYC), summing to 36 s.", "Together these used 8.9 vCPU-minutes."]}}